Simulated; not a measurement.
{"formula": "CuC12N4H8Br2", "space_group": "P-1", "property": "relaxed structure and formation energy", "method": {"name": "r²SCAN+rVV10", "program": "dft", "known_error": "On molecular and organic crystals with hydrogen in our tests, none with a Hubbard U, it put 14 formation energies 0.1 eV per atom below their measured enthalpies, and made volumes 5% too small, on average. Its competing phases and elements may have used any of our builds. Put on one zero, their energies agreed within 0.13 meV per atom in nine of ten, but about one magnetic run in fifty ended in another state."}, "notes": ["The hull is built from a list of measured and predicted phases of these elements, in the same method. Most of those were relaxed by a learned potential and then loosely by DFT, which in a few left the potential's cell as it was.", "In our tests the cohesive energies of 22 transition metals missed by 0.4 eV per atom on average, and a compound carries its elements' errors in proportion.", "The formation energy leaves out zero-point energy, which matters with so much hydrogen.", "The cohesive energy is relative to free atoms, and not to free molecules.", "An organic compound can lie far above the hull and still keep, since its bonds change only over high barriers.", "A label such as C1 counts that element's sites, in the structure's order.", "The formation energy is relative to fcc Cu, graphite, N₂ molecules, H₂ molecules and solid Br₂.", "Our list of phases has no other structure of this formula, so none was compared.", "r²SCAN binds monovalent Cu in halides too weakly against divalent Cu and the metal, by 0.3 to 0.5 eV for each Cu atom in our tests against measurement. So it makes the real CuCl, CuBr and CuI unstable, and halides with less Cu too stable.", "Without a U, the gap in r²SCAN+rVV10 of a compound with moments on an open d shell can be several times too narrow.", "r²SCAN+rVV10 can choose the wrong magnetic order, or give one to a crystal that really has none."], "caution": "Some of these results are doubtful; see the notes after them.", "structure": {"cell": {"a": 7, "b": 7.041, "c": 7.91, "alpha": 116.08, "beta": 106.94, "gamma": 100.02}, "sites": [["Cu", "1a", 0, 0, 0], ["C", "2i", 0.2029, 0.1663, 0.4398], ["C", "2i", 0.3127, 0.2467, 0.7906], ["C", "2i", 0.3681, 0.2437, 0.6305], ["C", "2i", 0.3851, 0.7222, 0.5163], ["C", "2i", 0.4203, 0.696, 0.3453], ["C", "2i", 0.4428, 0.1883, 0.2962], ["N", "2i", 0.2403, 0.1353, 0.2755], ["N", "2i", 0.257, 0.2334, 0.9103], ["H", "2i", 0.0382, 0.1284, 0.4185], ["H", "2i", 0.2248, 0.6732, 0.5059], ["H", "2i", 0.2894, 0.6321, 0.1977], ["H", "2i", 0.4662, 0.1589, 0.1587], ["Br", "2i", 0.1325, 0.6925, 0.8579]], "relaxed_in": "r²SCAN+rVV10", "before_relaxation": {"source": "a measured one from the Crystallography Open Database", "space_group": "P-1", "cell": {"a": 7.041, "b": 7.279, "c": 8.067, "alpha": 116.56, "beta": 107.91, "gamma": 98.44}, "sites": [["Cu", "1a", 0, 0, 0], ["C", "2i", 0.2077, 0.1631, 0.4362], ["C", "2i", 0.3153, 0.2453, 0.7848], ["C", "2i", 0.3715, 0.2418, 0.6258], ["C", "2i", 0.3849, 0.719, 0.5126], ["C", "2i", 0.4188, 0.6942, 0.3462], ["C", "2i", 0.4453, 0.1916, 0.2999], ["N", "2i", 0.2438, 0.1354, 0.275], ["N", "2i", 0.2606, 0.2336, 0.8996], ["H", "2i", 0.0686, 0.1288, 0.4213], ["H", "2i", 0.2474, 0.6756, 0.4994], ["H", "2i", 0.3065, 0.637, 0.2199], ["H", "2i", 0.4718, 0.1699, 0.1876], ["Br", "2i", 0.1339, 0.7045, 0.8626]]}}, "values": {"formation_energy_eV_per_atom": 0.035, "energy_above_hull_meV_per_atom": 305, "cohesive_energy_eV_per_atom": 5.06, "band_gap_eV": 1.31, "gap_is_direct": false, "least_direct_gap_eV": 1.83, "density_g_per_cm3": 2.29, "volume_Å3_per_atom": 11.61, "magnetic_order": "ferromagnetic", "kind_of_order_is_decided_in_this_method": false, "net_moment_μB_per_formula_unit": 1.0, "dimensions_of_bonding": 0, "is_polar": false, "nearest_neighbours_Å": {"C–H": 1.08, "C–N": 1.16, "C–C": 1.38, "Cu–N": 1.99, "Cu–Br": 2.44}, "neighbours": {"Cu": "4 N (2 at 1.99 and 2 at 2.68 Å, the nearest two 180° apart) and 2 Br at 2.44 Å [CuN₂Br₂ square]", "C1 and C6": "1 H at 1.08 Å, 1 N at 1.33 to 1.34 Å and 1 C at 1.39 to 1.40 Å (N–C–C 122°)", "C2": "1 N at 1.16 Å and 1 C at 1.42 Å (N–C–C 175°)", "C3": "3 C (2 at 1.40 and 1 at 1.42 Å)", "C4 and C5": "1 H at 1.08 Å and 2 C at 1.38 to 1.40 Å (C–C–C 118 to 120°)", "N1": "2 C at 1.33 and 1.34 Å (119° apart) and 1 Cu at 1.99 Å", "N2": "1 C at 1.16 Å and 1 Cu at 2.68 Å (C–N–Cu 150°)", "H1, H2, H3 and H4": "1 C at 1.08 Å", "Br": "1 Cu at 2.44 Å"}, "shortest_distances_of_other_pairs_Å": {"Cu–C": 2.91}, "lowest_mixture_of_other_formulas": [{"formula": "NH4Br", "space_group": "P-43m", "share_of_atoms": 0.444, "formation_energy_eV_per_atom": -0.6, "structure_is_from": "the Materials Project"}, {"formula": "C", "share_of_atoms": 0.444}, {"formula": "N2", "space_group": "P4_2/mnm", "share_of_atoms": 0.074, "formation_energy_eV_per_atom": -0.047, "structure_is_from": "the Materials Project"}, {"formula": "Cu", "share_of_atoms": 0.037}], "energy_above_that_mixture_meV_per_atom": 305}, "measured": ["Measured at 298 K: a = 7.041 Å, b = 7.279 Å, c = 8.067 Å, α = 116.56°, β = 107.91° and γ = 98.44° (Acta Crystallographica E, 2004; COD 2204370). The relaxed volume is 5.5% smaller. In the measured cell, the relaxed fractional coordinates put every atom but H within 0.10 Å of its measured place, and every H within 0.21 Å. A measured place of H is often rough, above all where it was found with X-rays, which hardly see H and put it too near the atom that it is bonded to.", "Measured: volume 12.29 Å³/atom (298 K, diffraction)."], "notes_on_the_results": {"notes": ["DFT reaches this structure both by itself and after a learned potential has taken the relaxation's first steps. No distortion of lower symmetry was looked for, except any that an order of spins or orbitals brings, so the crystal may be unstable against one.", "Another state ties with parallel spins, which are shown by convention.", "The lowest orders that were compared lie within 1 meV per magnetic atom of each other, so in this method the crystal would order only below about 10 K, if at all, unless other pairs of spins couple more strongly.", "Its volume ends 5% smaller than in the measured structure from which it began. The calculation leaves out thermal and zero-point expansion.", "The strongest bonds, judged by their lengths, form separate CuC₁₂N₄H₈Br₂ groups, and the shortest contact between those is N–H at 2.40 Å. Between atoms other than H it is Cu–N at 2.68 Å.", "The magnetic order is undecided, since the lowest states are too close to rank with confidence.", "The band gap runs from the top of the valence bands at Γ in the majority spin to the bottom of the conduction bands at a point near k = (−0.37, 0.49, 0.23) in the other. The least direct gap within one spin lies at a point near k = (−0.37, 0.53, 0.08). Here k is in the reciprocal axes of the conventional cell."]}, "run_times": {"relaxation_and_ground_state": ["The learned potential PET-MAD, first guess at the structure, which DFT may not use (27 atoms): 21 s on 4 vCPUs (AMD EPYC).", "r²SCAN+rVV10 single point, 18 runs: from 5 s (27 atoms, 3×3×3 k-mesh, light settings) to 14 s (54 atoms, 18 k-points, spin-polarised, light settings) on 16 vCPUs (AMD EPYC), summing to 2.8 min.", "r²SCAN+rVV10 relaxation, 6 runs (spin-polarised): from 12 s (27 atoms, 36 k-points, 2 steps) to 48 s (54 atoms, 80 k-points, 2 steps) on 16 vCPUs (AMD EPYC), summing to 2.6 min.", "r²SCAN+rVV10 single point with band energies, 3 runs (27 atoms, 160 k-points, spin-polarised): from 25 s (bands at 47 k-points) to 45 s (bands at 126 k-points) on 16 vCPUs (AMD EPYC), summing to 95 s.", "Together these used 1.9 vCPU-hours."]}}